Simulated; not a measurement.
{"formula": "RbGd2Ag3Te5", "space_group": "Cmcm", "property": "a calculation that gave no result", "of": {"calculation": "magnetocrystalline anisotropy", "settings": {"functional": "r2SCAN", "self-consistent": true}}, "method": {"name": "magnetocrystalline anisotropy, for the crystal as relaxed in r²SCAN+rVV10", "program": "dft"}, "notes": ["The remaining notes are on the crystal's structure and ground state.", "Without spin–orbit coupling, a narrow gap in r²SCAN+rVV10 of a compound of Sb, Te, Hg or Tl can be too wide as well as too narrow.", "With spin–orbit coupling a gap in r²SCAN+rVV10 is usually too narrow, so it needn't be nearer the real one than the gap without.", "r²SCAN+rVV10 can choose the wrong magnetic order, or give one to a crystal that really has none."], "caution": "The crystal's structure or ground state is in some doubt; see the notes after the results.", "structure": {"cell": {"a": 4.552, "b": 15.953, "c": 18.432}, "sites": [["Rb", "4c", 0, 0.0567, 0.25], ["Ag", "4c", 0, 0.3351, 0.25], ["Ag", "8f", 0, 0.4152, 0.528], ["Gd", "8f", 0, 0.1913, 0.5948], ["Te", "4c", 0, 0.7368, 0.25], ["Te", "8f", 0, 0.1734, 0.0728], ["Te", "8f", 0, 0.44, 0.1236]], "relaxed_in": "r²SCAN+rVV10", "starting_structure": "a measured one from the Crystallography Open Database"}, "ground_state": {"method": "r²SCAN+rVV10", "program": "dft", "energy_above_hull_meV_per_atom": 0, "magnetic_order": "antiferromagnetic"}, "notes_on_the_results": {"notes": ["The anisotropy is not settled, since the spins' response to spin–orbit coupling comes out unstable. An unstable response may be the method's fault, or the calculated collinear order may be no minimum.", "The remaining notes are on the crystal's structure and ground state.", "The ground state's band edges weren't searched for again with spin–orbit coupling, so its gap with that may be too wide."]}, "run_times": {"this_calculation": ["r²SCAN single point with force-theorem magnetic anisotropy, stopped by an error, 3 runs (44 atoms, 10 k-points, spin-polarised): 8.8 to 12 min each on 16 vCPUs (AMD EPYC), summing to 31 min."]}}